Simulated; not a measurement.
{"formula": "Cs2CdNp2S6", "space_group": "C2/m", "property": "orbital make-up of the electronic states", "method": {"name": "r²SCAN+rVV10, with Löwdin's projections of the states", "program": "our DFT code", "known_error": "In our tests on 61 crystals, our DFT code and VASP agreed within 0.05 eV on a centre and 1 point on a share nine times in ten, but another choice of orbitals often changes a share by 10 to 60% of itself, and typically moves a centre by 0.1 eV, or by 0.3 for an early metal's d and 0.7 for a metal's p."}, "notes": ["Our DFT code projects the states on free atoms' orbitals, made orthogonal by Löwdin's method, and our own script averages over energy, so counts and shares are approximate.", "A shell's centre is the mean energy of the middle 80% of its filled states, over all its element's atoms, and its marks are the means around their 10% and 90% points. Its count includes its share of the bonds, so a formally empty shell has one too.", "In our tests against measurement (in arXiv:1505.05245 and arXiv:2007.11150), r²SCAN put the d states of Zn and Cd 1.6 to 3.2 eV too high.", "Energies are from the valence-band top, and states are counted down to −12 eV, or −17 for Cs 5p, Cd 4d, Np 6d and S 3p. A shell may have gaps between its marks, so its centre is a mean and needn't be a level. Weight in a distant band can pull a mark far out, and the centre too.", "In reality the 5f states of Np are much changed by spin–orbit coupling and by correlation, which are left out, so their figures are only a rough guide.", "The shares of the highest filled and the lowest empty state are means over any states that are degenerate with them. Those within 0.3 eV can differ, since a flatter band nearby can outweigh that state.", "The rest of the states lies in shells that aren't named, such as most elements' outer s, or in no orbital, as between the atoms. Most metals' empty p shells aren't projected on, so their neighbours' counts and shares take in part of that weight.", "The empty d shell of Cs isn't projected on, so the other atoms' shares take in part of that weight.", "The d shell of Np is wide enough to take in part of the neighbours' states, so its weight in the filled states can be too high.", "These states are calculated without spin–orbit coupling, which would split Cs 5p.", "The remaining notes are on the crystal's structure and ground state.", "A partly filled 5f shell has several states in r²SCAN, and a calculation can end in one that is up to 0.1 eV per atom above the lowest, with another gap and another ranking of the magnetic orders.", "The ground state's moments on neptunium are the spins alone, without the orbital moments that spin–orbit coupling brings. The real moments on neptunium, and their order, may be quite different, or they may vanish.", "r²SCAN puts the filled 5f levels of neptunium too high and the empty ones too low, so the real gap may be much wider than r²SCAN's.", "With spin–orbit coupling a gap in r²SCAN+rVV10 is usually too narrow, so it needn't be nearer the real one than the gap without.", "r²SCAN+rVV10 can choose the wrong magnetic order, or give one to a crystal that really has none."], "structure": {"cell": {"a": 6.888, "b": 11.976, "c": 8.475, "beta": 104.9}, "sites": [["Cs", "4g", 0, 0.1621, 0], ["Cd", "2c", 0, 0, 0.5], ["Np", "4h", 0, 0.3339, 0.5], ["S", "4i", 0.2824, 0, 0.321], ["S", "8j", 0.2284, 0.1721, 0.68]], "relaxed_in": "r²SCAN+rVV10", "starting_structure": "a calculated one from the Alexandria database"}, "values": {"filled_shells": {"Cs 5p": {"electrons_per_atom": 6.0, "centre_eV": -8.26, "lower_mark_eV": -8.7, "upper_mark_eV": -7.9}, "Cd 4d": {"electrons_per_atom": 10.0, "centre_eV": -7.83, "lower_mark_eV": -7.9, "upper_mark_eV": -7.8}, "Np 6d": {"electrons_per_atom": 2.3, "centre_eV": null, "lower_mark_eV": null, "upper_mark_eV": -1.5}, "Np 5f": {"electrons_per_atom": 3.9, "centre_eV": -0.71, "lower_mark_eV": -1.9, "upper_mark_eV": -0.1}, "S 3p": {"electrons_per_atom": 4.7, "centre_eV": -1.95, "lower_mark_eV": -3.3, "upper_mark_eV": -0.9}}, "shares_within_0.3_eV_of_the_valence_band_top_percent": {"Np 5f": 68, "S 3p": 29, "Np 6d": 1, "the rest": 2}, "shares_within_0.3_eV_of_the_conduction_band_bottom_percent": {"Np 5f": 86, "S 3p": 5, "Np 6d": 5, "the rest": 3}, "shares_of_the_highest_filled_state_percent": {"Np 5f": 63, "S 3p": 34, "Np 6d": 1, "Cd 4d": 1, "the rest": 2}, "shares_of_the_lowest_empty_state_percent": {"Np 5f": 91, "Np 6d": 3, "S 3p": 3, "the rest": 3}}, "ground_state": {"method": "r²SCAN+rVV10", "program": "our DFT code", "energy_above_hull_meV_per_atom": 0, "magnetic_order": "antiferromagnetic"}, "notes_on_the_results": {"notes": ["Part of Np 6d lies far down, among the s bands, which pull its lower mark down to −11.9 eV, and can pull its centre too, which comes out at −4.18 eV, so neither is given as a value.", "The highest energy at which Cs 5p holds most of the states is −7.87 eV, with no empty range between that and the next filled states."]}, "run_times": {"this_property": ["Our DFT code, r²SCAN+rVV10 single point with density of states (22 atoms, 36 k-points, 378-point k-mesh for the density of states, spin-polarised): 11 min on 16 vCPUs (Intel Xeon)."]}}